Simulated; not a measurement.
{"kind": "the pinning of a ferroelectric domain wall by a point defect", "material": "AlN", "phase": "wurtzite (P6₃mc), whose non-polar parent has flat hexagonal layers. That phase is assumed, and needn't be the stable one, nor switch in practice", "condition": "a bulk crystal strained across its polar axis, by +2% in both directions, with c relaxed, as in a film", "wall": "180° wall on (21-30), an IDB* with a kink every 2½ cells, whose step moves those kinks", "defect": "Y in place of Al, neutral", "site": "at (0.333, 0.667, 0) of the non-polar parent's cell", "method": "Plane-wave PAW DFT at 0 K, with no applied field and no zero-point energy, in our DFT code, whose builds are named with the runs below. The main method is r²SCAN+rVV10, on whose forces the structures were relaxed. The periodic cell has 216 sites and two walls, and is 28 Å long. Its vectors are held at the clean cell's, midway through a step. The defect repeats every 8.4 Å along the wall, one to 82 Å², and every energy is for that area. One wall was put at 8 places, 1.0 Å apart. At each, the defect began on its own site, wherever the switching had carried that, and its diffusion wasn't searched. Deep in a domain the defect lies 8.6 Å or more from either wall. Each time DFT relaxed it, the learned potential PET-MAD then relaxed 11 shaken copies, and DFT tried the lowest other forms that it found, and those from the wall's other places, if any. A wall's stated distance leaves out any slide or lean of under a fifth of a step. At its lowest place, the host's moves and any empty site count from a clean cell whose wall lies only about there, which can shift them by 0.1 Å or more. A climbing elastic band joins each place to the next. It began on the clean wall's path, and on another too where PET-MAD found a lower one from other orders of the moving rows. The values in r²SCAN, PBEsol, LDA and HSE06 are single points on the main method's structures, stretched to each one's own lattice, which tend to agree better than separate relaxations would. Our DFT code's energies are on a shifted 2×2×1 k-mesh, at a cutoff of 540 eV (510 in HSE06). Its search for lower electronic states was on for each of those points, which were closed shells, without spin.", "numerical_checks": "For 55 cases in AlN, GaN and ZnO, a cell of 1.5 or 2 times the area, with longer columns, changed 54 bindings by 0.012 eV on average (7% of their mean size, and 0.15 eV at most, though some under 0.04 eV rose by half or more), and one by 0.22 eV, or 46% (GaN's N vacancy with a charge of +3, which took another form in the wider cell). But the barrier through the defect, less the clean wall's, fell in 46 of the 47 that have one, on average by about 100% of its mean size, and in nine enough to change its sign. For three defects in PbTiO₃, at 2.25 times the area, those two changes were 27% and 87%. For six at HfO₂'s Pbca wall, at twice the area, they were 7% and 104%, and for a charged vacancy the second changed sign. At another of HfO₂'s (010) walls three bindings fell by 8 to 38%, most for a charged vacancy that had held the wall partway through a step. So barriers, and such bindings, hold only for the cell that is named. Other walls of fluorites, and the niobates, hadn't been compared so. In 16 cases VASP's bindings on the same structures differed by 4% on average. Three times as many shaken copies changed none of 15 defects in AlN, HfO₂ and PbTiO₃ by over 1 meV, but shakes can miss a lower form altogether. Only fluorites can have had such starts, and the method says if they did. ", "series": ["The 180° wall on (21-30), an IDB* with a kink every 2½ cells, whose step moves those kinks, in AlN, a bulk crystal strained across its polar axis, by +2% in both directions, with c relaxed, as in a film, with a defect at (0.333, 0.667, 0) of the non-polar parent's cell, in a supercell of 216 sites, changing the defect", "The 180° wall on (21-30), an IDB* with a kink every 2½ cells, whose step moves those kinks, in AlN, with Y in place of Al, neutral, at (0.333, 0.667, 0) of the non-polar parent's cell, changing the biaxial strain"], "lab_check": "No measured barrier or binding energy was found, nor any directly measured wall energy, so those are unchecked. The main method met five of six marks on walls' structure and gap, which were set beforehand. At GaN's (10-10) wall one domain's Ga layers lie 7.5 pm along c from the other's N layers, against a measured 8 ± 1 (7% less), and the wall expands by 4.7 pm, against 0 ± 4, which is the miss (1.7% of the planes' spacing; Labat et al., doi:10.1021/acsnano.5b03857). That plane is lower than (11-20), as is seen. The gap there is unchanged within 0.4%, where luminescence suggests a fall of 0.55% (arXiv:1607.04036). That met its mark only barely, so small changes of a gap shouldn't be trusted. In GaN with 31% Sc, the steps between facing columns are 2% larger for the metals, and 15% smaller for N, than those imaged in a film that its authors modelled at that share (arXiv:2312.08645).", "frame": "The wall lies in the xy plane, with the domain A above it and B below, and a step moves it upwards, so that B grows. From the non-polar parent, A's cations are shifted against its anions towards +x, and B's towards −x, and at a 90° wall both towards +z as well. A row is a line of atoms along x.", "meanings": "The binding energy is how far the lowest of the wall's places lies below the defect deep in the domain that it prefers. It's about zero or negative for a defect that repels the wall. The highest climb is the largest rise from any place to a later one as the wall passes, where steps beyond those calculated are taken to have the clean barrier.", "binding_energy_eV": {"r²SCAN+rVV10": 0.147, "r²SCAN": 0.139, "PBEsol": 0.157, "LDA": 0.164, "HSE06": 0.153}, "energy_deep_in_B_less_that_deep_in_A_eV": {"r²SCAN+rVV10": 0.0, "r²SCAN": 0.0, "PBEsol": 0.0, "LDA": -0.001, "HSE06": 0.0}, "clean_wall's_barrier_eV": {"r²SCAN+rVV10": 0.835, "r²SCAN": 0.843, "PBEsol": 0.752, "LDA": 0.779, "HSE06": 0.824}, "barrier_of_the_step_through_the_defect_upwards_and_downwards_eV": {"r²SCAN+rVV10": [0.632, 0.655], "r²SCAN": [0.645, 0.668], "PBEsol": [0.56, 0.581], "LDA": [0.578, 0.6], "HSE06": [0.629, 0.652]}, "highest_climb_to_pass_the_defect_upwards_and_downwards_eV": {"r²SCAN+rVV10": [1.058, 0.992], "r²SCAN": [1.055, 0.995], "PBEsol": [0.973, 0.91], "LDA": [1.009, 0.943], "HSE06": [1.047, 0.979]}, "agreement": "The methods agree on the sign of the defect's binding energy to the wall, and span 15% of the largest value. The methods agree on the sign of the barrier of the step through the defect, as the mean of its two directions, less the clean wall's, and span 5% of the largest value. The methods agree on the sign of the highest climb to pass the defect, in the harder direction, less the clean wall's barrier, and span 8% of the largest value.", "as_the_wall_passes": {"states": ["defect deep in A", "wall 3.5 Å below the defect", "top of band 1", "wall 2.4 Å below the defect", "top of band 2", "wall 1.4 Å below the defect", "top of band 3", "wall 0.3 Å below the defect", "top of band 4", "wall 0.7 Å above the defect", "top of band 5", "wall 1.7 Å above the defect", "top of band 6", "wall 2.8 Å above the defect", "top of band 7", "wall 3.8 Å above the defect", "defect deep in B"], "energies_eV": {"r²SCAN+rVV10": [0.0, -0.033, 0.82, 0.039, 0.845, -0.147, 0.692, -0.103, 0.529, -0.126, 0.844, 0.055, 0.91, 0.052, 0.863, -0.018, 0.0], "r²SCAN": [0.0, -0.033, 0.824, 0.038, 0.856, -0.139, 0.708, -0.093, 0.552, -0.116, 0.85, 0.055, 0.916, 0.051, 0.87, -0.019, 0.0], "PBEsol": [0.0, -0.024, 0.741, 0.03, 0.741, -0.157, 0.597, -0.124, 0.436, -0.146, 0.745, 0.04, 0.816, 0.04, 0.769, -0.014, 0.0], "LDA": [0.0, -0.025, 0.768, 0.033, 0.767, -0.164, 0.617, -0.13, 0.449, -0.152, 0.774, 0.043, 0.845, 0.042, 0.797, -0.015, -0.001], "HSE06": [0.0, -0.029, 0.806, 0.034, 0.825, -0.153, 0.675, -0.111, 0.518, -0.134, 0.821, 0.049, 0.894, 0.046, 0.845, -0.017, 0.0]}}, "in_r²SCAN+rVV10": {"clean_wall_energy_mJ_per_m2": 263, "single_domain": {"lattice_Å": {"a": 3.166, "c": 4.914}, "tensile_stress_GPa": {"a": 9.0, "c": 0.0}, "change_of_polarisation_as_the_wall_passes_by_Berry_phases_µC_per_cm2": 251.0}, "deep_in_A": {"Y in place of Al": {"distances_to_the_nearest_counter_ions_Å": [2.18, 2.18, 2.18, 2.23, 2.78], "Bader_charge": 1.99}, "furthest_move_of_a_host_atom": "N, by 0.32 Å"}, "deep_in_B": {"Y in place of Al": {"distances_to_the_nearest_counter_ions_Å": [2.18, 2.18, 2.18, 2.23, 2.78], "Bader_charge": 1.99}, "furthest_move_of_a_host_atom": "N, by 0.32 Å"}, "at_the_lowest_of_the_wall's_places": {"Y in place of Al": {"distances_to_the_nearest_counter_ions_Å": [2.18, 2.18, 2.18, 2.3, 2.62], "Bader_charge": 1.99}, "furthest_move_of_a_host_atom": "N, by 0.33 Å"}}, "from_the_last_filled_level_to_the_first_empty_one_on_the_k-mesh_deep_in_A_deep_in_B_and_at_the_lowest_place_eV": {"r²SCAN+rVV10": [5.22, 5.22, 5.01], "HSE06": [5.98, 5.98, 5.81], "with_the_walls_and_no_defect": {"r²SCAN+rVV10": 5.22, "HSE06": 5.98}}, "structure_in_r²SCAN+rVV10": {"about": "The atoms within 3.9 Å of the defect at the lowest of the wall's places, in Å from it.", "atoms": ["Y 0.000 0.000 0.000", "N -0.384 -1.373 1.644", "N -0.373 2.104 0.415", "N 0.240 -0.656 -2.065", "N 2.300 -0.003 -0.028", "N -2.621 0.025 0.044", "Al 2.128 -0.610 -1.845", "Al -2.242 1.918 0.387", "Al -2.249 -1.246 1.499", "Al 0.264 -3.032 1.113", "Al 0.271 2.443 2.137", "Al -0.366 -2.380 -2.220", "Al 0.266 3.103 -1.017", "Al 0.264 -0.629 3.216", "Al 2.748 -1.184 1.384", "Al 2.754 1.796 0.337", "Al -0.373 0.624 -3.243", "Al -2.820 -0.591 -1.809", "N -0.258 -3.499 -0.677", "N -0.290 1.191 3.482", "N 0.164 2.404 -2.820", "N 2.170 -2.982 1.058", "N 2.177 2.396 2.083", "N 2.172 -0.598 3.130", "N 2.192 3.012 -1.020"]}, "run_times": ["r²SCAN+rVV10 relaxation of the unit cell in our DFT code, with starts or steps proposed by the learned potential PET-MAD, and its Berry phases, 2 runs (4 atoms): 26 to 32 s each on 8 vCPUs (AMD EPYC).", "r²SCAN+rVV10 relaxations and elastic bands of a clean wall in our DFT code, with starts or steps proposed by the learned potential PET-MAD (108 atoms): 899 s on 8 vCPUs (AMD EPYC).", "r²SCAN+rVV10 single points in our DFT code, with a search for lower electronic states (108 atoms): 88 s on 8 vCPUs (AMD EPYC).", "r²SCAN+rVV10 relaxations and elastic bands of the clean wall in the defect's cell, in our DFT code, with starts or steps proposed by the learned potential PET-MAD (216 atoms): 2,197 s on 16 vCPUs (AMD EPYC).", "r²SCAN+rVV10 relaxations of the defect with the wall at one place, in our DFT code, with starts or steps proposed by the learned potential PET-MAD, 10 runs (216 atoms): 109 to 462 s each on 16 vCPUs (AMD EPYC, Intel Xeon).", "r²SCAN+rVV10 relaxations in our DFT code, where the defect's forms at the wall's places differed, from each other's: 9 s on 16 vCPUs (AMD EPYC).", "r²SCAN+rVV10 elastic bands of one step of the wall, in our DFT code, with starts or steps proposed by the learned potential PET-MAD, 7 runs (216 atoms): 683 to 2,304 s each on 16 vCPUs (AMD EPYC, Intel Xeon, Intel Xeon 6975P-C, Intel Xeon Platinum 8259CL).", "r²SCAN+rVV10 single points in our DFT code, with a search for lower electronic states, 2 runs (216 atoms): 529 to 978 s each on 16 vCPUs (AMD EPYC, Intel Xeon).", "r²SCAN relaxation of the unit cell in our DFT code, with starts or steps proposed by the learned potential PET-MAD, and its Berry phases, 2 runs (4 atoms): 22 to 35 s each on 8 vCPUs (AMD EPYC).", "r²SCAN single points in our DFT code, with a search for lower electronic states, 2 runs (216 atoms): 759 to 3,263 s each on 16 vCPUs (AMD EPYC, Intel Xeon).", "PBEsol relaxation of the unit cell in our DFT code, with starts or steps proposed by the learned potential PET-MAD, and its Berry phases, 2 runs (4 atoms): 20 to 24 s each on 8 vCPUs (AMD EPYC).", "PBEsol single points in our DFT code, with a search for lower electronic states, 2 runs (216 atoms): 261 to 374 s each on 16 vCPUs (AMD EPYC 9R45, Intel Xeon).", "LDA relaxation of the unit cell in our DFT code, with starts or steps proposed by the learned potential PET-MAD, and its Berry phases, 2 runs (4 atoms): 17 to 24 s each on 8 vCPUs (AMD EPYC).", "LDA single points in our DFT code, with a search for lower electronic states, 2 runs (216 atoms): 246 to 282 s each on 16 vCPUs (AMD EPYC 9R45, Intel Xeon).", "HSE06 relaxation of the unit cell in our DFT code, with starts or steps proposed by the learned potential PET-MAD, 2 runs (4 atoms): 19 to 27 s each on 8 vCPUs (AMD EPYC).", "HSE06 single points in our DFT code, with a search for lower electronic states (216 atoms): 6,564 s on 16 vCPUs (Intel Xeon).", "HSE06 single points in our DFT code, with a search for lower electronic states (216 atoms): 184 s on one H100."]}